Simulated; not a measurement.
{"formula": "Zr5H8", "space_group": "I4/m", "property": "plasma frequency and Fermi velocity", "method": {"name": "r²SCAN", "program": "The DFT code and BoltzTraP2 26.3.1", "known_error": "In our tests on 28 metals, its plasma frequencies missed the measured ones by 13% in the median and were mostly too high, most of all in the magnets Fe and FeSn, at 1.7 and 2.6 times the measured."}, "notes": ["BoltzTraP2 interpolated the bands from 4483 irreducible k-points. The sums over the Fermi surface are at 300 K, without spin–orbit coupling. The plasma frequency is Drude's, unscreened. All electrons are taken to have one mean free path λ, which isn't calculated. Correlations that make electrons heavier are left out."], "structure": {"cell": {"a": 7.526, "c": 4.804}, "sites": [["Zr", "2a", 0, 0, 0], ["Zr", "8h", 0.1899, 0.4039, 0], ["H", "16i", 0.0997, 0.1997, 0.2514]], "relaxed_in": "r²SCAN", "starting_structure": "a calculated one from the Open Quantum Materials Database"}, "values": {"plasma_frequency_eV": 3.31, "rms_fermi_velocity_1e5_m_per_s": 4.22, "resistivity_times_mean_free_path_1e-16_ohm_m2": 19.8, "lowest_plasma_frequency_eV": 3.17, "highest_plasma_frequency_eV": 3.56, "resistivity_times_mean_free_path_along_best_axis_1e-16_ohm_m2": 18.3, "resistivity_times_mean_free_path_along_worst_axis_1e-16_ohm_m2": 20.7}, "ground_state": {"method": "r²SCAN", "program": "dft", "energy_above_hull_meV_per_atom": 4, "magnetic_order": "none"}, "notes_on_the_results": {"notes": ["The plasma frequency is 3.17 eV in the ab plane and 3.56 along c, with a root mean square of 3.31. On their own k-mesh, these sums have 0.25 states per eV and atom at the Fermi level.", "The resistivity times λ is 20.7 × 10⁻¹⁶ Ω m² in the ab plane and 18.3 along c, with a harmonic mean of 19.8."]}, "run_times": {"this_property": ["r²SCAN single point with band energies, 10 runs (13 atoms, 320 k-points): from 7 s (bands at 94 k-points) to 35 s (bands at 2,241 k-points) on 16 vCPUs (Intel Xeon), summing to 2.9 min.", "BoltzTraP2, band interpolation and Boltzmann transport, 4 runs (13 atoms): from 4 s (4 bands, 94 irreducible k-points) to 17 s (5 bands, 1,566 irreducible k-points) on 4 vCPUs (AMD EPYC), summing to 31 s.", "BoltzTraP2, band interpolation and Boltzmann transport (13 atoms, 5 bands, 4,483 irreducible k-points): 72 s on 32 vCPUs (AMD EPYC).", "Together these used 86 vCPU-minutes."]}}